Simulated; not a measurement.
{"series": "La on Al's site in different crystals", "what_changes": "the host, in order of its band gap", "about": "These values are gathered from the members' own records, and the series may have further members that aren't given here. A pair of members is compared in the methods that have both. The methods disagree on it if two put it in opposite orders, each by more than any stated margin, and it's otherwise too close to tell if one is within that margin. Signs are counted likewise. A percentage is null where the mean size is within the margin. Agreement between methods doesn't show that they're right.", "quantities": [{"quantity": "the donor level, at which it stops being positive, in eV below the conduction-band bottom", "methods_and_checks": ["Each member is one guest atom in a supercell at one k-point, corrected for the cell's size, and usually by a larger cell in r²SCAN, which in narrow gaps has four. With VASP its structures were searched for in PBEsol and relaxed in r²SCAN, with rVV10 where that is named. The hybrids HSE06 and DD-RSH-CAM, in our DFT code, start mainly from those and from each other's, and r²SCAN's levels are set against HSE06's band edges, so the three aren't independent. Spin–orbit coupling is left out. Where an element has several sites, members may be on different ones. A value that isn't settled is left out, and the members' own records have further doubts. On 104 measured levels r²SCAN was 14% of the gap off on average, which passed our mark. It missed on 3d metals on a site and in Ge. On 105 measured levels HSE06 was 13% of the gap off on average, which passed our mark. It missed on 3d metals on a site, on interstitials and in Ge. On 98 measured levels DD-RSH-CAM was 16% of the gap off on average, which passed our mark. It missed on 3d metals on a site, on interstitials, in Ge, on single acceptors, on interstitial hydrogen and on 3d metals. The tests of the method as it's run here weren't blind: the calculation, and our rules for which values count, were refined after results on those cases had been seen, though nothing was fitted to them. In earlier blind tests against measurement, all three passed our mark on hydrogen and missed it on single donors, and r²SCAN passed it on 3d metals and missed it on single acceptors. A level in the gap is never negative, so the tally of signs says nothing here."], "members": [{"member": "In3AlAs4 (P-43m)", "note": "None was found in each method."}, {"member": "Al2SbAs (P-4m2)", "note": "None is counted, though there may be one, in r²SCAN+rVV10. It isn't settled in HSE06 and DD-RSH-CAM. It has no larger supercell."}, {"member": "Ga7AlAs8 (F-43m)", "note": "None was found in r²SCAN. None is counted, though there may be one, in HSE06 and DD-RSH-CAM."}, {"member": "Al4Sb3As (P-43m)", "note": "None was found in HSE06 and DD-RSH-CAM. It has no larger supercell.", "r²SCAN+rVV10": 1.37}, {"member": "Al8SbAs7 (F-43m)", "note": "None was found in r²SCAN and HSE06. None is counted, though there may be one, in DD-RSH-CAM."}, {"member": "AlSb (F-43m)", "note": "None was found in HSE06 and DD-RSH-CAM.", "r²SCAN+rVV10": 1.71}, {"member": "AlAs (F-43m)", "note": "It rests on a trapped carrier's orbital in r²SCAN.", "r²SCAN": 1.71, "HSE06": 1.7, "DD-RSH-CAM": 1.74}, {"member": "InAl3As4 (P-43m)", "note": "It rests on a trapped carrier's orbital in r²SCAN. None was found in HSE06.", "r²SCAN": 2.03, "DD-RSH-CAM": 2.19}, {"member": "Ga3AlP4 (P-43m)", "note": "It rests on a trapped carrier's orbital in r²SCAN.", "r²SCAN": 2.09, "HSE06": 2.2, "DD-RSH-CAM": 2.17}, {"member": "InAlP2 (P-4m2)", "note": "None was found in each method."}, {"member": "InAl3P4 (P-43m)", "note": "HSE06 isn't given the part of the larger supercell's change that it has already gained.", "r²SCAN": 2.18, "HSE06": 2.36, "DD-RSH-CAM": 2.4}, {"member": "YAl3N4 (Cm)", "note": "None was found in r²SCAN. It isn't settled in HSE06 and DD-RSH-CAM."}, {"member": "InAl7N8 (Cm)", "r²SCAN": 3.87, "HSE06": 4.18, "DD-RSH-CAM": 4.29}, {"member": "GaAl7N8 (Cm)", "note": "It rests on a trapped carrier's orbital in r²SCAN.", "r²SCAN": 4.33, "HSE06": 4.64, "DD-RSH-CAM": 4.8}, {"member": "ScAl7N8 (Cm)", "note": "It rests on a trapped carrier's orbital in r²SCAN.", "r²SCAN": 4.53, "HSE06": 4.8, "DD-RSH-CAM": 4.9}, {"member": "AlN (P6_3mc)", "note": "It rests on a trapped carrier's orbital in r²SCAN.", "r²SCAN": 4.7, "HSE06": 5.02, "DD-RSH-CAM": 5.19}, {"member": "Y3Al5O12 (Ia-3d)", "note": "It rests on a trapped carrier's orbital in r²SCAN.", "r²SCAN": 5.3, "HSE06": 5.89, "DD-RSH-CAM": 6.49}, {"member": "MgAl2O4 (Fd-3m)", "note": "It rests on a trapped carrier's orbital in r²SCAN.", "r²SCAN": 6.01, "HSE06": 6.67, "DD-RSH-CAM": 7.37}, {"member": "Al2O3 (R-3c)", "note": "It rests on a trapped carrier's orbital in r²SCAN.", "r²SCAN": 6.61, "HSE06": 7.41, "DD-RSH-CAM": 8.01}, {"member": "AlF3 (R-3c)", "note": "It rests on a trapped carrier's orbital in r²SCAN.", "r²SCAN": 8.32, "HSE06": 10.03, "DD-RSH-CAM": 11.73}], "agreement": {"margin": 0.05, "all methods": {"on_each_member's_sign": {"agree": 12, "disagree": 0}, "on_each_pair's_order": {"agree": 65, "disagree": 0, "too_close_to_tell": 1}}, "DD-RSH-CAM against r²SCAN": {"on_each_member's_sign": {"agree": 12, "disagree": 0}, "on_each_pair's_order": {"agree": 65, "disagree": 0, "too_close_to_tell": 1}, "mean_difference": 0.8, "mean_absolute_difference_as_percent_of_the_mean_size": 18.6, "mean_absolute_difference_in_changes_between_members_as_percent_of_their_mean_size": 39.3}, "HSE06 against r²SCAN": {"on_each_member's_sign": {"agree": 11, "disagree": 0}, "on_each_pair's_order": {"agree": 55, "disagree": 0}, "mean_difference": 0.477, "mean_absolute_difference_as_percent_of_the_mean_size": 10.6, "mean_absolute_difference_in_changes_between_members_as_percent_of_their_mean_size": 20.4}}}, {"quantity": "the acceptor level, at which it turns negative, in eV above the valence-band top", "methods_and_checks": ["Each member is one guest atom in a supercell at one k-point, corrected for the cell's size, and usually by a larger cell in r²SCAN, which in narrow gaps has four. With VASP its structures were searched for in PBEsol and relaxed in r²SCAN, with rVV10 where that is named. The hybrids HSE06 and DD-RSH-CAM, in our DFT code, start mainly from those and from each other's, and r²SCAN's levels are set against HSE06's band edges, so the three aren't independent. Spin–orbit coupling is left out. Where an element has several sites, members may be on different ones. A value that isn't settled is left out, and the members' own records have further doubts. On 104 measured levels r²SCAN was 14% of the gap off on average, which passed our mark. It missed on 3d metals on a site and in Ge. On 105 measured levels HSE06 was 13% of the gap off on average, which passed our mark. It missed on 3d metals on a site, on interstitials and in Ge. On 98 measured levels DD-RSH-CAM was 16% of the gap off on average, which passed our mark. It missed on 3d metals on a site, on interstitials, in Ge, on single acceptors, on interstitial hydrogen and on 3d metals. The tests of the method as it's run here weren't blind: the calculation, and our rules for which values count, were refined after results on those cases had been seen, though nothing was fitted to them. In earlier blind tests against measurement, all three passed our mark on hydrogen and missed it on single donors, and r²SCAN passed it on 3d metals and missed it on single acceptors. A level in the gap is never negative, so the tally of signs says nothing here."], "members": [{"member": "In3AlAs4 (P-43m)", "note": "None was found in each method."}, {"member": "Al2SbAs (P-4m2)", "note": "None is counted, though there may be one, in r²SCAN+rVV10. It isn't settled in HSE06 and DD-RSH-CAM. It has no larger supercell."}, {"member": "Ga7AlAs8 (F-43m)", "note": "None was found in r²SCAN. None is counted, though there may be one, in HSE06 and DD-RSH-CAM."}, {"member": "Al4Sb3As (P-43m)", "note": "None was found in each method. It has no larger supercell."}, {"member": "Al8SbAs7 (F-43m)", "note": "None was found in r²SCAN and HSE06. None is counted, though there may be one, in DD-RSH-CAM."}, {"member": "AlSb (F-43m)", "note": "None was found in each method."}, {"member": "AlAs (F-43m)", "note": "None was found in each method."}, {"member": "InAl3As4 (P-43m)", "note": "None was found in each method."}, {"member": "Ga3AlP4 (P-43m)", "note": "None was found in each method."}, {"member": "InAlP2 (P-4m2)", "note": "None was found in each method."}, {"member": "InAl3P4 (P-43m)", "note": "None was found in each method. HSE06 isn't given the part of the larger supercell's change that it has already gained."}, {"member": "YAl3N4 (Cm)", "note": "It is (0/−3) in DD-RSH-CAM. None was found in r²SCAN. It isn't settled in HSE06.", "DD-RSH-CAM": 4.11}, {"member": "InAl7N8 (Cm)", "note": "None was found in HSE06 and DD-RSH-CAM. None is counted, though there may be one, in r²SCAN."}, {"member": "Al7BN8 (Cm)", "r²SCAN": 4.6, "HSE06": 4.51, "DD-RSH-CAM": 5.01}, {"member": "GaAl7N8 (Cm)", "note": "None was found in each method."}, {"member": "ScAl7N8 (Cm)", "r²SCAN": 5.28, "HSE06": 5.27, "DD-RSH-CAM": 5.84}, {"member": "AlN (P6_3mc)", "note": "None was found in each method."}, {"member": "Y3Al5O12 (Ia-3d)", "note": "None is counted, though there may be one, in r²SCAN. It isn't settled in HSE06 and DD-RSH-CAM."}, {"member": "MgAl2O4 (Fd-3m)", "note": "None is counted, though there may be one, in r²SCAN. It isn't settled in HSE06 and DD-RSH-CAM."}, {"member": "Al2O3 (R-3c)", "note": "None was found in r²SCAN and HSE06. None is counted, though there may be one, in DD-RSH-CAM."}, {"member": "AlF3 (R-3c)", "note": "None is counted, though there may be one, in each method."}], "agreement": {"margin": 0.05, "all methods": {"on_each_member's_sign": {"agree": 2, "disagree": 0}, "on_each_pair's_order": {"agree": 1, "disagree": 0}}, "r²SCAN against DD-RSH-CAM": {"on_each_member's_sign": {"agree": 2, "disagree": 0}, "on_each_pair's_order": {"agree": 1, "disagree": 0}, "mean_difference": -0.485, "mean_absolute_difference_as_percent_of_the_mean_size": 8.9, "mean_absolute_difference_in_changes_between_members_as_percent_of_their_mean_size": 18.1}, "HSE06 against DD-RSH-CAM": {"on_each_member's_sign": {"agree": 2, "disagree": 0}, "on_each_pair's_order": {"agree": 1, "disagree": 0}, "mean_difference": -0.535, "mean_absolute_difference_as_percent_of_the_mean_size": 9.9, "mean_absolute_difference_in_changes_between_members_as_percent_of_their_mean_size": 8.4}}}, {"quantity": "formation energy from the elements at 0 K, with the Fermi level in mid-gap, in eV", "methods_and_checks": ["The guest comes from its element at 0 K, and any atom that it replaces returns to its own, so no compound limits their chemical potentials. The Fermi level is in the middle of HSE06's gap, and each method has its own lowest charge there. The elements have r²SCAN's structures and magnetic orders in each method, but for weak moments and moves worth under 0.05 eV, and any change that r²SCAN found in a larger supercell is added in each. Unless it's noted otherwise, the r²SCAN and rev-vdW-DF2 values are VASP's, shifted by our DFT code's difference from it on single points in r²SCAN. The HSE06 value comes from the same code and supercells as its levels, with no dispersion forces. The rev-vdW-DF2 value comes from single points in VASP on r²SCAN's structures and spins, at each charge within 0.5 eV of the lowest in r²SCAN. HSE06's and rev-vdW-DF2's formation energies haven't been checked against measurements."], "members": [{"member": "In3AlAs4 (P-43m)", "note": "HSE06's value rests on elemental La, and a hybrid is poorly suited to a metal with partly filled d bands.", "r²SCAN+rVV10": -0.46, "HSE06": -0.34, "rev-vdW-DF2": 0.1}, {"member": "Al2SbAs (P-4m2)", "note": "It has no larger supercell.", "r²SCAN+rVV10": -0.21, "rev-vdW-DF2": 0.11}, {"member": "Ga7AlAs8 (F-43m)", "note": "HSE06's value rests on elemental La, and a hybrid is poorly suited to a metal with partly filled d bands.", "r²SCAN": 0.57, "HSE06": 0.67, "rev-vdW-DF2": 0.72}, {"member": "Al4Sb3As (P-43m)", "note": "HSE06's value rests on elemental La, and a hybrid is poorly suited to a metal with partly filled d bands. It has no larger supercell.", "r²SCAN+rVV10": -0.11, "HSE06": 0.0, "rev-vdW-DF2": 0.17}, {"member": "Al8SbAs7 (F-43m)", "note": "HSE06's value rests on elemental La, and a hybrid is poorly suited to a metal with partly filled d bands.", "r²SCAN": -0.18, "HSE06": -0.13, "rev-vdW-DF2": 0.15}, {"member": "AlSb (F-43m)", "note": "HSE06's value rests on elemental La, and a hybrid is poorly suited to a metal with partly filled d bands.", "r²SCAN+rVV10": 0.05, "HSE06": 0.18, "rev-vdW-DF2": 0.23}, {"member": "AlAs (F-43m)", "note": "HSE06's value rests on elemental La, and a hybrid is poorly suited to a metal with partly filled d bands.", "r²SCAN": 0.27, "HSE06": 0.32, "rev-vdW-DF2": 0.5}, {"member": "InAl3As4 (P-43m)", "note": "HSE06's value rests on elemental La, and a hybrid is poorly suited to a metal with partly filled d bands.", "r²SCAN": -0.06, "HSE06": -0.02, "rev-vdW-DF2": 0.4}, {"member": "Ga3AlP4 (P-43m)", "note": "HSE06's value rests on elemental La, and a hybrid is poorly suited to a metal with partly filled d bands.", "r²SCAN": 1.04, "HSE06": 1.06, "rev-vdW-DF2": 1.34}, {"member": "InAlP2 (P-4m2)", "note": "HSE06's value rests on elemental La, and a hybrid is poorly suited to a metal with partly filled d bands.", "r²SCAN": -0.04, "HSE06": -0.05, "rev-vdW-DF2": 0.33}, {"member": "InAl3P4 (P-43m)", "note": "HSE06's value rests on elemental La, and a hybrid is poorly suited to a metal with partly filled d bands. HSE06 isn't given the part of the larger supercell's change that it has already gained.", "r²SCAN": 0.24, "HSE06": 0.23, "rev-vdW-DF2": 0.59}, {"member": "YAl3N4 (Cm)", "note": "HSE06's value rests on elemental La, and a hybrid is poorly suited to a metal with partly filled d bands.", "r²SCAN": 0.57, "HSE06": 0.52, "rev-vdW-DF2": 0.76}, {"member": "InAl7N8 (Cm)", "note": "HSE06's value rests on elemental La, and a hybrid is poorly suited to a metal with partly filled d bands.", "r²SCAN": 2.45, "HSE06": 2.37, "rev-vdW-DF2": 2.58}, {"member": "Al7BN8 (Cm)", "note": "HSE06's value rests on elemental La, and a hybrid is poorly suited to a metal with partly filled d bands.", "r²SCAN": 2.91, "HSE06": 2.79, "rev-vdW-DF2": 3.07}, {"member": "GaAl7N8 (Cm)", "note": "HSE06's value rests on elemental La, and a hybrid is poorly suited to a metal with partly filled d bands.", "r²SCAN": 3.29, "HSE06": 3.19, "rev-vdW-DF2": 3.36}, {"member": "ScAl7N8 (Cm)", "note": "HSE06's value rests on elemental La, and a hybrid is poorly suited to a metal with partly filled d bands.", "r²SCAN": 2.51, "HSE06": 2.42, "rev-vdW-DF2": 2.61}, {"member": "AlN (P6_3mc)", "note": "HSE06's value rests on elemental La, and a hybrid is poorly suited to a metal with partly filled d bands.", "r²SCAN": 3.33, "HSE06": 3.22, "rev-vdW-DF2": 3.38}, {"member": "Y3Al5O12 (Ia-3d)", "note": "HSE06's value rests on elemental La, and a hybrid is poorly suited to a metal with partly filled d bands.", "r²SCAN": 2.01, "HSE06": 1.84, "rev-vdW-DF2": 2.02}, {"member": "MgAl2O4 (Fd-3m)", "note": "HSE06's value rests on elemental La, and a hybrid is poorly suited to a metal with partly filled d bands.", "r²SCAN": 3.24, "HSE06": 3.14, "rev-vdW-DF2": 3.3}, {"member": "Al2O3 (R-3c)", "note": "HSE06's value rests on elemental La, and a hybrid is poorly suited to a metal with partly filled d bands.", "r²SCAN": 3.45, "HSE06": 3.28, "rev-vdW-DF2": 3.55}], "agreement": {"margin": 0.1, "all methods": {"on_each_member's_sign": {"agree": 13, "disagree": 3, "too_close_to_tell": 4}, "on_each_pair's_order": {"agree": 151, "disagree": 1, "too_close_to_tell": 22}}, "HSE06 against rev-vdW-DF2": {"on_each_member's_sign": {"agree": 14, "disagree": 1, "too_close_to_tell": 4}, "on_each_pair's_order": {"agree": 150, "disagree": 1, "too_close_to_tell": 20}, "mean_difference": -0.235, "mean_absolute_difference_as_percent_of_the_mean_size": 15.3, "mean_absolute_difference_in_changes_between_members_as_percent_of_their_mean_size": 8.3}, "r²SCAN against rev-vdW-DF2": {"on_each_member's_sign": {"agree": 13, "disagree": 1, "too_close_to_tell": 2}, "on_each_pair's_order": {"agree": 112, "disagree": 0, "too_close_to_tell": 8}, "mean_difference": -0.191, "mean_absolute_difference_as_percent_of_the_mean_size": 10.7, "mean_absolute_difference_in_changes_between_members_as_percent_of_their_mean_size": 10.3}, "r²SCAN+rVV10 against rev-vdW-DF2": {"on_each_member's_sign": {"agree": 0, "disagree": 2, "too_close_to_tell": 2}, "on_each_pair's_order": {"agree": 2, "disagree": 0, "too_close_to_tell": 4}, "mean_difference": -0.335, "mean_absolute_difference_as_percent_of_the_mean_size": 219.7, "mean_absolute_difference_in_changes_between_members_as_percent_of_their_mean_size": null}}}]}